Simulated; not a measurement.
{"formula": "CaRuPtGe2", "space_group": "I-4m2", "property": "relaxed structure and formation energy", "method": {"name": "r²SCAN", "program": "dft", "known_error": "On alloys and other crystals with few anions or none in our tests, it missed measured formation enthalpies by 0.05 eV per atom and volumes by 1.5% on average. Its competing phases and elements may have used one too. Put on one zero, their energies agreed within 0.13 meV per atom in nine of ten, but about one magnetic run in fifty ended in another state."}, "notes": ["A learned potential took the relaxation's first steps, and DFT finished it. No distortion of lower symmetry was looked for, except any that an order of spins or orbitals brings, so the crystal may be unstable against one.", "The values with spin–orbit coupling rest on a further run, with no atom moved. All the others leave it out.", "The hull is built from a list of measured and predicted phases of these elements, in the same method. Most of those were relaxed by a learned potential and then loosely by DFT, which in a few left the potential's cell as it was.", "In our tests the cohesive energies of 22 transition metals missed by 0.4 eV per atom on average, and a compound carries its elements' errors in proportion.", "The states at the Fermi level are averaged over about 0.1 eV.", "The formation energy is relative to fcc Ca, hcp Ru, fcc Pt and diamond Ge.", "Our list of phases has no other structure of this formula, so none was compared."], "values": {"formation_energy_eV_per_atom": -0.736, "energy_above_hull_meV_per_atom": 0, "cohesive_energy_eV_per_atom": 5.1, "band_gap_eV": 0.0, "states_at_fermi_level_per_eV_per_atom": 0.28, "unenhanced_sommerfeld_coefficient_mJ_per_K2_per_mol_of_atoms": 0.67, "density_g_per_cm3": 8.81, "volume_Å3_per_atom": 18.15, "magnetic_order": "none", "formation_energy_with_spin_orbit_eV_per_atom": -0.726, "band_gap_with_spin_orbit_eV": 0.0, "states_at_fermi_level_with_spin_orbit_per_eV_per_atom": 0.28, "dimensions_of_bonding": 3, "is_polar": false, "nearest_neighbours_Å": {"Pt–Ge": 2.46, "Ru–Ge": 2.46, "Ca–Ge": 3.22}, "neighbours": {"Ca": "8 Ge at 3.22 Å, 4 Ru at 3.34 Å and 4 Pt at 3.34 Å", "Ru": "4 Ge at 2.46 Å, 4 Pt at 2.94 Å and 4 Ca at 3.34 Å", "Pt": "4 Ge at 2.46 Å, 4 Ru at 2.94 Å and 4 Ca at 3.34 Å", "Ge": "2 Ru at 2.46 Å, 2 Pt at 2.46 Å, 1 Ge at 2.60 Å and 4 Ca at 3.22 Å"}, "lowest_mixture_of_other_formulas": [{"formula": "Ca2RuPt3Ge4", "space_group": "P-4m2", "share_of_atoms": 0.667, "formation_energy_eV_per_atom": -0.798, "structure_is_from": "Alexandria"}, {"formula": "CaRu2Ge2", "space_group": "I4/mmm", "share_of_atoms": 0.333, "formation_energy_eV_per_atom": -0.56, "structure_is_from": "the Materials Project"}], "energy_above_that_mixture_meV_per_atom": -17}, "structure": {"cell": {"a": 4.165, "c": 10.466}, "sites": [["Ca", "2a", 0, 0, 0], ["Ru", "2c", 0, 0.5, 0.25], ["Pt", "2d", 0, 0.5, 0.75], ["Ge", "4e", 0, 0, 0.3756]], "relaxed_in": "r²SCAN", "before_relaxation": {"source": "a calculated one from the Alexandria database", "space_group": "I-4m2", "cell": {"a": 4.2, "c": 10.548}, "sites": [["Ca", "2a", 0, 0, 0], ["Ru", "2c", 0, 0.5, 0.25], ["Pt", "2d", 0, 0.5, 0.75], ["Ge", "4e", 0, 0, 0.3759]]}}, "notes_on_the_results": {"notes": ["The relaxed crystal is itself among the listed phases, one from Alexandria.", "No lower state came from starting with parallel or opposed spins.", "Its electrons could fill whole bands, but these overlap the next by at least 1.72 eV."]}, "run_times": {"relaxation_and_ground_state": ["The learned potential PET-MAD, first guess at the structure, which DFT may not use (5 atoms): 19 s on 4 vCPUs (AMD EPYC).", "r²SCAN single point, 10 runs: from 8 s (5 atoms, 400 k-points, light settings) to 39 s (10 atoms, 200 k-points, spin-polarised, light settings) on 4 vCPUs (AMD EPYC), summing to 2.7 min.", "r²SCAN single point (10 atoms, 288 k-points, spin-polarised, light settings): 20 s on 16 vCPUs (AMD EPYC).", "r²SCAN relaxation (5 atoms, 400 k-points, 5 steps): 19 s on 4 vCPUs (AMD EPYC).", "r²SCAN single point with band energies (5 atoms, 512 k-points, bands at 210 k-points): 25 s on 4 vCPUs (AMD EPYC).", "r²SCAN single point with density of states (5 atoms, 243 k-points, 1,944-point k-mesh for the density of states): 17 s on 4 vCPUs (AMD EPYC).", "r²SCAN+SOC single point with density of states (5 atoms, 243 k-points, 1,944-point k-mesh for the density of states): 22 s on 16 vCPUs (AMD EPYC).", "Together these used 27 vCPU-minutes."]}}